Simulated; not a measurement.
{"series": "Capture at the levels of Sc_Hf–Zr_Hf in monoclinic HfO₂", "what_changes": "the charge", "about": "These values are gathered from the members' own records, and the series may have further members that aren't given here. A pair of members is compared in the methods that have both. The methods disagree on it if two put it in opposite orders, each by more than any stated margin, and it's otherwise too close to tell if one is within that margin. Signs are counted likewise. A percentage is null where the mean size is within the margin. Agreement between methods doesn't show that they're right.", "quantities": [{"quantity": "the level above the valence band, in eV", "methods_and_checks": ["DFT, in supercells of 120 to 224 sites, with the screened hybrid HSE06, r²SCAN with 1/ε∞ of exact exchange (DD-r²SCAN), the middle-range hybrid HISS and plain r²SCAN. Each has its own band edges and its own curves, along the line between the two charges' minima. A small v is a vacancy. HSE06's levels passed their lab check, missing 55 measured ones, mostly in Si, Ge and GaN, by 0.13 eV on average (10% of the gap), while HISS's and r²SCAN's failed it. HSE06's differences within a host missed by 0.14 eV, nearly their own mean size, its only three in oxides were about 0.4 eV too shallow, and no gate oxide or silicon nitride was checked."], "members": [{"member": "(+1/0)", "note": "Its own record has further notes.", "HSE06": 0.29, "DD-r²SCAN": 0.77, "HISS": 0.78}, {"member": "(0/-1)", "HSE06": 0.57, "DD-r²SCAN": 1.06, "HISS": 1.11}], "agreement": {"margin": 0.03, "all methods": {"on_each_member's_sign": {"agree": 2, "disagree": 0}, "on_each_pair's_order": {"disagree": 0}}, "DD-r²SCAN against HSE06": {"on_each_member's_sign": {"agree": 2, "disagree": 0}, "on_each_pair's_order": {"disagree": 0}, "mean_difference": 0.485, "mean_absolute_difference_as_percent_of_the_mean_size": 112.8, "mean_absolute_difference_in_changes_between_members_as_percent_of_their_mean_size": 3.6}, "HISS against HSE06": {"on_each_member's_sign": {"agree": 2, "disagree": 0}, "on_each_pair's_order": {"disagree": 0}, "mean_difference": 0.515, "mean_absolute_difference_as_percent_of_the_mean_size": 119.8, "mean_absolute_difference_in_changes_between_members_as_percent_of_their_mean_size": 17.9}}}, {"quantity": "the mean of the two charges' relaxation energies, in eV", "methods_and_checks": ["DFT, in supercells of 120 to 224 sites, with the screened hybrid HSE06, r²SCAN with 1/ε∞ of exact exchange (DD-r²SCAN), the middle-range hybrid HISS and plain r²SCAN. Each has its own band edges and its own curves, along the line between the two charges' minima. A small v is a vacancy. These missed their lab check: 20 in HSE06, mostly in GaN, were too large by 0.17 eV on average (53% of their mean), as an offset and not a factor, though changes within a host were good to 28%."], "members": [{"member": "(+1/0)", "note": "Its own record has further notes. HSE06's, DD-r²SCAN's and HISS's rest on an extended curve.", "HSE06": 1.11, "DD-r²SCAN": 1.22, "HISS": 1.42}, {"member": "(0/-1)", "note": "HSE06's, DD-r²SCAN's and HISS's rest on an extended curve.", "HSE06": 1.16, "DD-r²SCAN": 1.24, "HISS": 1.41}], "agreement": {"margin": 0.03, "all methods": {"on_each_member's_sign": {"agree": 2, "disagree": 0}, "on_each_pair's_order": {"agree": 0, "disagree": 0}}, "DD-r²SCAN against HSE06": {"on_each_member's_sign": {"agree": 2, "disagree": 0}, "on_each_pair's_order": {"agree": 0, "disagree": 0}, "mean_difference": 0.095, "mean_absolute_difference_as_percent_of_the_mean_size": 8.4, "mean_absolute_difference_in_changes_between_members_as_percent_of_their_mean_size": 60.0}, "HISS against HSE06": {"on_each_member's_sign": {"agree": 2, "disagree": 0}, "on_each_pair's_order": {"agree": 0, "disagree": 0}, "mean_difference": 0.28, "mean_absolute_difference_as_percent_of_the_mean_size": 24.7, "mean_absolute_difference_in_changes_between_members_as_percent_of_their_mean_size": 120.0}}}, {"quantity": "the classical barrier to capturing a hole, in eV, where the level is in the gap and the curves give one under 2.5", "methods_and_checks": ["DFT, in supercells of 120 to 224 sites, with the screened hybrid HSE06, r²SCAN with 1/ε∞ of exact exchange (DD-r²SCAN), the middle-range hybrid HISS and plain r²SCAN. Each has its own band edges and its own curves, along the line between the two charges' minima. A small v is a vacancy. These missed their lab check: half of 16 in HSE06 were 0.12 to 2.3 eV where the measured activation energy is under 0.09, so a high one doesn't show that the real capture is slow."], "members": [{"member": "(+1/0)", "note": "Its own record has further notes. HSE06's, DD-r²SCAN's and HISS's rest on an extended curve.", "DD-r²SCAN": 0.04, "HISS": 0.07}, {"member": "(0/-1)", "note": "HSE06's, DD-r²SCAN's and HISS's rest on an extended curve.", "HSE06": 0.06, "DD-r²SCAN": 0.0, "HISS": 0.01}]}]}